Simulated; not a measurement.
{"step": "IrF6* + Zn* → IrF5* + ZnF*", "covered_by": "Zn*, 16 in the cell, or 15.5 a nm²", "face": "Ir(111)", "about": "Part of a network of reactions for the thermal atomic layer deposition of Ir on itself. The slab was cut from the crystal at rev-vdW-DF2's lattice (a = 3.859 Å), and is 11.1 Å thick, with its lowest 67% of atoms held. In rev-vdW-DF2's tests of this slab with Cl, CO and an adatom, a finer k-mesh than the energies' moved an energy of adsorption by up to 0.02 eV (1.0%), a wider cell (where the site was the same) by 0.05 eV (2.3%), and more held layers by 0.06 eV (2.9%), where the percentages are of those energies' mean size.", "method": "Plane-wave PAW DFT in our DFT code. rev-vdW-DF2 made the structures and vibrations, from starts that learned potentials proposed, and r²SCAN+rVV10, optB88-vdW and RPBE are single points on those structures. optB88-vdW is close kin to rev-vdW-DF2, so their agreement shows little. RPBE has no dispersion, so it binds large fragments too weakly, to the slab and to each other. A star marks what is adsorbed. Energies are electronic, with no zero-point energy unless they say so. PET-MAD ran with D3 dispersion. The slab is Ir96, with its lowest 64 atoms held, in a cell of 1.03 nm² by 30 Å, with a dipole correction. Its k-mesh is 2×2 shifted for structures and 3×3 shifted for energies, which are extrapolated from a Gaussian smearing of 0.2 eV. Each energy had a search for lower electronic states. rev-vdW-DF2's also tested for a magnet, and the other methods have spin only where it found one. In a bond or a structure the slab's atoms are marked (s) and the layer's (l), and z is from the slab's highest atom under the layer alone. Atoms count as bonded within 1.22 times the sum of their covalent radii plus 0.1 Å, and hollows of different stacking aren't told apart. Wavenumbers are with the slab held still, so by the reduced mass the stretch of a bond to one of its atoms is too low, by up to about half where that atom is much the lighter. The layer is held still too, so the stretch of a heavy atom's bond to one of its light atoms can be several times too low. The layer serves as the surface. Its atoms stay near their places in the lowest arrangement found in which all touch the slab, and none of the slab's moves by over about 1.8 Å. Each energy is taken against that layer alone. Whatever the equation names is added to the whole layer. Whether such a layer would form, or last at a process's temperature, isn't tested here. Each reactant and product is at its lowest found, in a cell of its own with the whole layer.", "the_layer_alone_in_rev-vdW-DF2": {"copies_by_their_bonds": {"Zn to 3 Ir": 16}, "contacts_of_bonding_length_between_copies": {"Zn–Zn": 48}}, "search": "The learned potential PET-MAD began 36 scans and 80 guesses with the bonds half made, and refined the lowest. DFT tried 2 of its lowest paths, and a lower one may exist. Moves between sites are taken to be faster than the step.", "known_errors": ["Against 15 barriers of small molecules on Ru, Rh, Ir and NiAl, derived from measurements (three are those of functionals that match molecular beams, one of them RPBE), the mean absolute error was 0.41 eV (46% of the mean size) in rev-vdW-DF2, 0.50 (55%) in r²SCAN+rVV10, 0.35 (39%) in optB88-vdW and 0.16 (18%) in RPBE. On average rev-vdW-DF2 put the 7 from the gas 0.56 eV (77%) too low, the 5 splittings on the surface 0.29 eV (31%) too low and the 3 recombinations 0.28 eV (22%) too high. In rev-vdW-DF2, 29 differences between them of over 0.2 eV (0.87 on average) were 58% off, and 86% had the right sign. So rev-vdW-DF2 missed our pass mark (0.2 eV and 25%, with differences under 50% off and 85% right in sign). RPBE met it. Trends between faces are barely tested. No measured case had a halogen, a precursor or a large ligand, or was on Mo or a silicide.", "In all 26 whole reactions that were checked against tabulated enthalpies (of metal halides, carbonyls and RuO₄), all four methods put the way from the gaseous precursor to the film too far uphill, by a mean 1.6 to 1.9 eV a molecule (47% to 57% of the mean size). Their spread doesn't show this error, and how it's shared among the steps is unknown.", "That check is of clean faces. Among spectators only two values were checked, water's binding among O on Ru and CO's barrier to burning among O on Rh (with 0.44 of a layer, against the measured 0.5), and the mean absolute error was 0.18 eV (20% of the mean size) in rev-vdW-DF2, 0.33 (37%) in r²SCAN+rVV10, 0.18 (21%) in optB88-vdW and 0.27 (30%) in RPBE. These are too few for a pass.", "A lower arrangement may exist. A fragment that is no step's reactant has seldom had such a start.", "Of 161 random states and tops on covered faces, a search twice as long from another seed found one lower by over 0.1 eV for 29 (18%), by 1.12 eV at most, and only a higher one for 25. It found one for 1 of the 2 that had none.", "In 14 random cases with no spin in the narrower cells, VASP's r²SCAN+rVV10 gave the saddles' heights over their two ends within 0.008 eV of this program's on average (1.0% of their mean size), and 0.04 eV at worst."], "outcome": "On the lowest proposed path DFT couldn't converge this step's saddle, so the barrier is only an estimate, which may be too high or too low. The top is no stationary point: DFT relaxed it with its reacting coordinates held where PET-MAD's path was highest, and with springs on any other bond within the adsorbate that was about to part. ", "top_above_the_reactants_eV": {"clean": {"rev-vdW-DF2": -0.01, "r²SCAN+rVV10": -0.01, "optB88-vdW": -0.03, "RPBE": 0.31}}, "in_rev-vdW-DF2": {"apart": {"IrF6*": "Ir to 1 Zn; F to 2 Zn (×3)", "Zn*": "Zn to 3 Zn"}, "at_the_top": {"bonds_to_the_slab_Å": {"Ir1–Zn(l)": [2.5], "F2–Zn(l)": [2.14, 2.16], "F4–Zn(l)": [2.14, 2.15], "F6–Zn(l)": [2.14, 2.15], "Zn8–Zn(l)": [2.58, 2.6]}, "own_bonds_Å": {"Ir1–F2": 2.2, "Ir1–F3": 1.91, "Ir1–F4": 2.19, "Ir1–F5": 1.91, "Ir1–F6": 2.19, "Ir1–F7": 1.9}, "bader_charge_e": -1.91, "bader_charges_e": {"Ir1": 1.6, "F2": -0.7, "F3": -0.55, "F4": -0.69, "F5": -0.55, "F6": -0.69, "F7": -0.54, "Zn8": 0.22}, "work_function_eV": {"the_layer_alone": 4.69, "with_it": 6.02}, "wavenumbers_cm-1": "22i 41 42 58 91 94 105 107 109 190 192 193 223 224 257 270 287 292 313 315 330 593 598 603", "structure_Å": "Ir1 0.00 0.00 4.55; F2 1.76 -1.01 3.70; F3 1.47 0.83 5.43; F4 -1.76 -0.99 3.70; F5 0.00 -1.69 5.43; F6 -0.01 2.02 3.70; F7 -1.46 0.84 5.45; Zn8 4.83 -1.27 4.29; Zn(l) -0.02 0.00 2.05; Zn(l) 2.79 0.07 2.16; Zn(l) 1.33 -2.47 2.18; Zn(l) -2.84 0.05 2.17; Zn(l) -1.40 -2.47 2.19; Zn(l) 1.43 2.43 2.18; Zn(l) -1.47 2.43 2.18; Zn(l) 4.06 -2.47 2.14; Zn(l) 5.46 0.10 2.17"}}, "notes": ["The equation's Zn* is a further atom on the whole layer, which is often bound more weakly than the layer's own, and its coverage isn't the layer's. Handing the same piece to the layer's own atoms is another step, the plain splitting.", "IrF6* is bound differently on the clean face (F to 1 Ir (×3)), so the two faces' values are of unlike states.", "Past the top further bonds part, to give IrF3* + ZnF2* + F*, so the path doesn't end at the equation's products.", "Where a top lies below the reactants or the products, the barrier is only the rise to the higher of those."], "run_times": ["a search for a fragment's layers with the learned potential PET-MAD (118 atoms): 1,803 s on 16 vCPUs (AMD EPYC).", "anneals by molecular dynamics, and relaxations with a learned potential, and not DFT (112 atoms): 116 s on one shared H100.", "relaxations with a learned potential, and not DFT (112 atoms): 1 s on one shared H100.", "rev-vdW-DF2 relaxation of a slab in our DFT code, 2 runs (112 atoms): 71 to 82 s each on 16 vCPUs (AMD EPYC).", "rev-vdW-DF2 single point on a slab in our DFT code, with a search for lower electronic states, 4 runs (112 to 120 atoms): 49 to 849 s each on 16 vCPUs (AMD EPYC, Intel Xeon).", "a search for a fragment's poses with the learned potential PET-MAD (119 atoms): 2,150 s on 16 vCPUs (Intel Xeon).", "a search for a step's saddles with the learned potential PET-MAD (120 atoms): 3,722 s on 16 vCPUs (AMD EPYC).", "rev-vdW-DF2 search for a saddle and its ends in our DFT code, with the learned potential PET-MAD choosing the steps (120 atoms): 30,609 s on 16 vCPUs (Intel Xeon).", "r²SCAN+rVV10 single point on a slab in our DFT code, with a search for lower electronic states, 2 runs (112 to 120 atoms): 345 to 689 s each on 16 vCPUs (AMD EPYC, Intel Xeon).", "optB88-vdW single point on a slab in our DFT code, with a search for lower electronic states, 2 runs (112 to 120 atoms): 135 to 199 s each on 16 vCPUs (AMD EPYC, Intel Xeon).", "RPBE single point on a slab in our DFT code, with a search for lower electronic states, 2 runs (112 to 120 atoms): 77 to 224 s each on 16 vCPUs (AMD EPYC, Intel Xeon).", "rev-vdW-DF2 force constants of an adsorbate by finite differences in our DFT code, 2 runs (120 atoms): 853 to 1,025 s each on 16 vCPUs (AMD EPYC, Intel Xeon)."]}